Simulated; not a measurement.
{"material": "amorphous Si₆₈Y₂₀Al₁₂ oxynitride with 60% N", "nominal_atomic_percent": {"Al": 4.97, "N": 35.16, "O": 23.44, "Si": 28.15, "Y": 8.28}, "how_its_cells_were_made": "The learned potential PET-MAD-S 1.6 cooled 6 melts of about 100 atoms (starting temperature 3800 to 4100 K) at 84 to 91 K/ps, with its pressure corrected to DFT's, to 45% of their starting temperature, and then to 300 K in a few ps. VASP, in r²SCAN+rVV10 without spin, then relaxed each glass's atoms and volume at 0 K. Springs kept the hot anions from pairing. So fast a quench leaves more disorder than a real glass has, and the composition may really crystallise or unmix.", "cell": "Number 2 of 6. One cell's values scatter about the glass's.", "atoms_in_the_cell": {"Al": 5, "N": 35, "O": 23, "Si": 28, "Y": 8}, "structure": {"method": "A learned potential's quench, last relaxed in r²SCAN+rVV10 by our DFT code.", "cubic_cell_side_angstrom": 10.604, "positions_angstrom": {"Al": [[0.05, 0.92, 0.73], [1.72, 7.7, 2.89], [2.34, 2.04, 9.52], [10.59, 9.91, 6.15], [9.26, 6.96, 2.67]], "N": [[3.16, 8.15, 3.93], [4.46, 2.83, 4.91], [9.13, 3.17, 4.18], [1.2, 6.27, 6.08], [2.62, 9.01, 1.23], [1.88, 1.26, 0.77], [6.99, 1.81, 5.43], [5.6, 9.07, 1.82], [2.01, 6.38, 1.61], [0.57, 2.52, 8.99], [3.75, 0.91, 2.42], [1.36, 7.59, 9.6], [4.92, 10.29, 10.43], [9.69, 0.5, 4.99], [8.05, 5.38, 2.68], [8.01, 8.35, 2.79], [1.35, 3.56, 5.4], [2.82, 3.61, 2.5], [0.12, 7.41, 3.64], [9.94, 8.23, 6.32], [9.21, 2.67, 6.92], [8.8, 0.76, 8.63], [4.04, 7.46, 10.52], [5.66, 6.8, 3.43], [9.73, 0.09, 2.11], [5.53, 3.93, 2.55], [9.74, 7.87, 0.97], [6.8, 2.94, 10.6], [7.84, 9.92, 0.32], [9.31, 5.69, 5.26], [5.69, 3.67, 7.29], [1.5, 10.17, 3.44], [5.94, 5.5, 0.71], [9.24, 8.43, 9.02], [3.45, 5.38, 4.35]], "O": [[9.63, 4.68, 9.63], [4.4, 5.21, 9.2], [7.46, 8.7, 7.18], [8.66, 6.28, 7.85], [0.59, 0.66, 7.18], [0.62, 1.96, 3.26], [3.22, 3.01, 8.27], [9.81, 2.5, 0.65], [6.06, 9.35, 4.42], [2.92, 0.62, 8.7], [3.2, 5.12, 6.98], [3.7, 0.01, 5.29], [6.82, 4.47, 4.94], [4.46, 7.37, 6.02], [5.48, 0.56, 7.93], [6.38, 7.1, 9.25], [4.03, 9.04, 8.13], [1.3, 4.11, 0.37], [10.49, 10.08, 10.23], [4.06, 2.89, 0.34], [1.7, 9.27, 6.0], [0.42, 4.55, 2.88], [6.62, 0.91, 2.04]], "Si": [[5.52, 3.74, 0.72], [6.38, 8.37, 3.17], [8.84, 9.27, 1.64], [2.43, 10.56, 1.97], [2.39, 7.42, 0.33], [6.31, 5.52, 2.44], [1.69, 4.75, 1.86], [4.32, 8.92, 0.74], [10.46, 6.97, 5.24], [8.77, 7.86, 7.44], [6.29, 10.37, 0.91], [4.25, 4.24, 7.9], [0.29, 3.37, 4.02], [10.58, 0.46, 3.55], [2.25, 5.04, 5.59], [10.57, 8.33, 10.12], [3.14, 2.22, 1.58], [4.34, 10.46, 8.84], [4.09, 3.92, 3.63], [8.83, 10.02, 9.54], [6.0, 3.22, 5.67], [5.21, 6.37, 10.02], [2.6, 9.54, 4.67], [8.7, 1.93, 5.42], [4.23, 6.92, 4.46], [8.32, 4.75, 4.33], [10.58, 3.54, 10.21], [10.1, 1.62, 7.95]], "Y": [[2.69, 1.76, 6.4], [10.1, 4.74, 7.18], [8.21, 6.37, 10.01], [5.41, 0.82, 3.94], [2.55, 7.55, 7.45], [6.98, 2.17, 8.44], [7.99, 2.59, 1.88], [5.62, 9.2, 6.56]]}}, "density": {"method": "The volume that VASP's r²SCAN+rVV10 gave after the learned potential's quench.", "known_error": "It was 4% from the measured density (root mean square) in 45 oxide glasses and dense films.", "g_per_cm3": 3.47}, "thermal_conductivity": {"method": "Calculated by the harmonic theory of Allen and Feldman, in r²SCAN+rVV10 without spin, by our plane-wave PAW DFT code. That relaxed the cell's atoms again at its volume, to 0.003 eV/Å, and found its force constants by perturbation theory, at 500 eV and Γ. They were interpolated to 4×4×4 wavevectors, with the long-ranged forces of the Born charges. A mode's diffusivity sums its couplings to the others by the heat flux, and we gave that sum's delta function a Gaussian's standard deviation of 1.6 meV, which is four spacings of the lower half of the modes. The modes have Bose–Einstein statistics, and the structure is frozen at every temperature. Anharmonicity, the long free paths of sound waves, any electrons' heat and a film's interfaces are left out.", "known_error": "It usually reads low, and it failed its check on films. For about 55 bulk oxide glasses at room temperature, it gave a median 0.8 of the measured value, and 0.65 to 1.1 for eight in ten. About a quarter of those were measured as diffusivities, which we multiplied by our own heat capacities. For 19 oxide and nitride films the median was 0.8 too, but that range was 0.5 to 1.6, and it predicted the changes between one laboratory's films no better than assuming none. In–Zn and In–Ga–Zn oxides read 0.45 to 0.75, and no oxide of Hf or Zr could be checked. Other temperatures are nearly unchecked, and the cold values can be much lower still, as Si₃N₄'s was at 100 K.", "at_300_k_w_per_m_k": 1.06, "along_x_y_and_z_at_300_k_w_per_m_k": [1.09, 1.06, 1.03], "by_temperature_w_per_m_k": {"100 K": 0.439, "150 K": 0.666, "200 K": 0.837, "250 K": 0.963, "300 K": 1.06, "400 K": 1.18, "500 K": 1.26, "600 K": 1.31}}, "dielectric_response": {"method": "Perturbation theory in r²SCAN+rVV10 by our DFT code, on a shifted 2×2×2 mesh, with the ions' part from the harmonic modes at Γ. One soft mode can dominate that part in a cell.", "known_error": "These weren't themselves checked against measurements. In 356 oxide cells both constants were a median 2% above those of a method in VASP, whose static constant erred by about 25% against measured oxides. That one was 1.6 to 1.8 times too high for five of nine films with much La or Zr, and only 0.4 to 0.6 of the four highest measured constants, those of Nb₂O₅, SrTa₂O₆, LaLuO₃ and a bismuth borate.", "electronic_dielectric_constant": 3.76, "static_dielectric_constant": 10.6, "mean_born_charges_e": {"Al": 2.88, "N": -2.45, "O": -2.09, "Si": 3.19, "Y": 3.75}}, "run_times": ["r²SCAN+rVV10 relaxation, perturbation theory with a field and Allen–Feldman sums in our DFT code (99 atoms): 396 s on 16 vCPUs (AMD EPYC)."]}